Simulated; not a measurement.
{"formula": "KH4F5", "space_group": "I4_1/a", "property": "point defect", "of": {"defect": "Ag on K's site"}, "method": {"name": "r²SCAN supercell at one k-point, searched from several starting structures in PBEsol, corrected for its size, and set against HSE06's band edges", "program": "VASP 6.6.1, with our DFT code for the band edges and the permittivity, and pydefect 0.10.1 for the correction", "known_error": "Twenty-nine levels of Ti to Cu, nearly all in tetrahedral semiconductors, were 0.2 eV from measured ones on average, but both in gaps of over 3.5 eV were 0.8 too high; formation energies were 0.5 eV off for Schottky and Frenkel pairs, nearly all in halides, and a like calculation of neutral oxygen vacancies was 0.8 eV off; those tests had no 4d or 5d guest."}, "notes": ["Charges from +4 to −2 were calculated, in a supercell of 100 atoms whose images lie 11.7 Å apart. There, at one mean-value k-point, away from Γ, VASP relaxed 25 defect structures with PBEsol, and then, with r²SCAN, the best at each charge that the defect held. A relaxation stops, often at its first step in the second functional, once it is predicted to gain under 4 meV more in the first or 8 meV in the second, and that gain is counted. One that runs out of steps may have up to 50 meV left. The size correction (after Kumagai and Oba) uses a static permittivity of 3.5 to 3.9 by axis.", "The remaining notes are on the crystal's structure and ground state.", "The gap of a halide in r²SCAN is typically 25 to 35% too narrow, by our tests."], "caution": "Some of these results are doubtful; see the notes after them.", "values": {"stable_charges": null, "transition_levels": null, "formation_energy_with_fermi_level_at_valence_band_top_eV": null, "formation_energy_with_fermi_level_in_mid_gap_eV": null}, "structure": {"origin_choice": 2, "cell": {"a": 6.215, "c": 12.791}, "sites": [["K", "4a", 0, 0.25, 0.125], ["H", "16f", 0.1218, 0.0961, 0.6885], ["F", "4b", 0, 0.25, 0.625], ["F", "16f", 0.2045, 0.4927, 0.2714]], "relaxed_in": "r²SCAN", "starting_structure": "a measured one from the Crystallography Open Database"}, "ground_state": {"method": "r²SCAN", "program": "our DFT code", "energy_above_hull_meV_per_atom": 0, "magnetic_order": "none"}, "notes_on_the_results": {"notes": ["The band edges are HSE06's, by our DFT code, 9.9 eV apart. Aligned by the mean electrostatic potential, HSE06's valence-band top lies 1.17 eV below r²SCAN's, and its conduction-band bottom 0.29 eV above r²SCAN's, whose gap is 8.48 eV with the supercell's settings. Unless it is said below, a deep level stays put while those edges move, so its depth changes by that edge's shift.", "The defect's levels aren't settled, since at a charge of +4 a run didn't finish or didn't settle, and at a charge of −2 the whole cell rearranged. Started from the same rearrangement, the perfect supercell gains nothing that matters in PBEsol, so the rearrangement is the defect's own, and reaches too far for this cell.", "The study goes on without counting those runs of the defect, so none of the numbers below is settled. That leaves no calculated state at a charge of +4, though one there may be stable. It may lie far lower, so any formation energy below may be far too high, and any charge beyond those that were calculated is a guess. As the Fermi level rises through the gap, the defect's charge goes from +3 to +2, then +1, then 0, then −2. (+3/+2) lies 0.07 eV above the valence-band top and 9.88 eV below the conduction-band bottom. (+2/+1) lies 1.31 eV above the valence-band top and 8.64 eV below the conduction-band bottom. (+1/0) lies 3.10 eV above the valence-band top and 6.85 eV below the conduction-band bottom. (0/−2) lies 8.85 eV above the valence-band top and 1.09 eV below the conduction-band bottom. It takes more than one electron at once (negative U), and there the charge −1 lies 0.17 eV higher.", "At a charge of 0, it has 8 F at 2.58 Å and 8 H at 3.16 to 3.19 Å, where K had 8 F at 2.72 Å and 8 H at 3.29 Å. At a charge of +1, with one unpaired electron and 68% of the atoms' spin on one Ag, it has 8 F at 2.09 to 2.74 Å and 8 H at 2.84 to 3.32 Å, where K had 8 F at 2.72 Å and 8 H at 3.29 Å. At a charge of +2, it has 6 F at 1.95 to 2.65 Å and 6 H at 2.88 to 3.23 Å, where K had 8 F at 2.72 Å and 8 H at 3.29 Å (of which 2 H are now 3.74 to 3.77 Å away and 2 F are now 3.19 Å away), and lies 0.6 Å off the site, and one F atom has moved 1.0 Å towards the defect's site. At a charge of −2, it has 3 H at 2.02 to 3.19 Å, where K had 8 F at 2.72 Å and 8 H at 3.29 Å (of which 5 H are now 4.20 to 5.10 Å away and 8 F are now 3.06 to 4.77 Å away), and lies 2.0 Å off the site, and 2 F atoms have moved 2.0 to 2.1 Å away from the defect's site. At a charge of +3, with one unpaired electron and 85% of the atoms' spin on one Ag and two F, it has 6 F at 1.92 to 2.11 Å and 6 H at 2.89 to 3.19 Å, where K had 8 F at 2.72 Å and 8 H at 3.29 Å (of which 2 H are now 4.00 Å away and 2 F are now 3.44 to 3.50 Å away), and lies 0.8 Å off the site, and 2 F atoms have moved 1.0 to 1.3 Å towards the defect's site.", "Formation energy, not settled: 0.02 eV with the Fermi level in mid-gap (−4.45 eV at the valence-band top and −2.16 eV at the conduction-band bottom), under the conditions of growth that favour the defect most, with chemical potentials, counted from the elements at 0 K, of 0.00 eV for Ag and −4.30 eV for K, in equilibrium with solid HF from our own calculations and solid AgH₃F₄ (structure by analogy). Where the energy is below zero, the defect would form until it had moved the Fermi level.", "At a charge of +1 the defect can capture an electron from the conduction-band bottom, which frees 6.85 eV. Its luminescence isn't settled, since its levels aren't, so these numbers are only for information. The atoms then move, by 5.4 amu^½ Å in mass-weighted distance, and give 2.16 eV to phonons, so the emission peaks at 4.69 eV. Of that relaxation, 0.60 eV is the correction for the cell's size, mostly for the ions' polarisation beyond it. The motion and its forces are only those within the cell. By the forces that set off that motion, the phonons' mean energy is 126 meV, and so the Huang–Rhys factor is 17. That makes the band 1.23 eV wide at half its height in the cold, and 1.24 eV at 300 K. The two states' parabolas cross 2.5 eV up, which is the classical barrier to capture without light. Any error in HSE06's gap passes into these energies.", "At a charge of +4 and −2 at least one starting structure didn't settle, or rearranged the whole cell, and is left out. Where Ag has a partly filled d or f shell, its levels are less sure, since r²SCAN misplaces such a shell. The spin isn't settled, since with two unpaired electrons the charge of +2 lies only about 0.08 eV higher than with none. That near the valence-band top, and at so high a charge, (+3/+2) may not lie in the gap at all, given the error of the correction for the cell's size.", "These further numbers aren't settled. Another state at a charge of −2 isn't counted, since the whole cell rearranged. If it is counted, then by r²SCAN's own states, at +3, +2, +1, 0, −1 and −2, (0/−2) lies 1.18 eV below the conduction-band bottom.", "Each charge's spin was chosen at a k-point that splits degenerate levels, and in PBEsol unless another came close there, so a higher one may be the true one. At a charge of −2 it has moved so far that it is really an interstitial beside a vacancy. An electron that might trap itself beside it wasn't sought. Only the nearest neighbours are listed, so longer bonds may be left out.", "The remaining notes are on the crystal's structure and ground state.", "Its volume ends 8% smaller than in the measured structure from which it began, which is beyond the usual error."]}, "run_times": {"this_property": ["Our DFT code, r²SCAN single point, 2 runs (20 atoms): 7 s (36 k-points) and 15 s (144 k-points) on 4 vCPUs (AMD EPYC).", "Our DFT code, HSE06 single point with band energies (20 atoms, 3×3×3 k-mesh, bands at 1 k-point): 23 s on 16 vCPUs (AMD EPYC).", "Our DFT code, r²SCAN single point with band energies (20 atoms, 75 k-points, bands at 4 k-points): 7 s on 4 vCPUs (AMD EPYC).", "Our DFT code, r²SCAN DFPT Γ-point phonons, permittivity and Born charges with their ground state (20 atoms, 36 k-points, further k-points of its own for the field's response): 20 s on 16 vCPUs (AMD EPYC).", "pydefect, finite-size charge corrections, 27 runs: 2 to 6 s each on 4 vCPUs, summing to 82 s.", "Its runs, timed or not, include those on the perfect crystal, and any on an element, but not those behind its hull of competing phases."]}}